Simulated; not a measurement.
{"material": "rock-salt ZnO with 4 Be for Zn in 16 formula units, with its cations in a quasi-random order, stress-free", "wanted": "its energy against competing phases", "series": ["rock-salt MO with 4 Be for M in 16 formula units, with its cations in a quasi-random order, stress-free: M changes", "rock-salt ZnO with n times 1 Be for Zn, with its cations in a quasi-random order, stress-free: the share changes"], "method": "Plane-wave PAW DFT in VASP 6.6.1 (a patched build, r10 and r13), at 0 K and without spin, in a neutral periodic cell, Zn₁₂Be₄O₁₆. It has a cutoff of 600 eV, mostly the GW potentials, a correction for Pulay stress, and 16 k-points, moved a quarter of a step off Γ. Its cations' order is the one in that cell whose pair correlations are nearest to a random alloy's. The learned potential PET-MAD searched for distortions from 200 shaken starts, and PBEsol relaxed its lowest minimum. As each Be can leave its site in many ways, the stress-free cell at first had three searches, of which a later one replaced the first only if PBEsol put it 3 meV per formula unit lower. As the cell repeats, its added Be atoms form endless rows of sites under 4 Å apart. Each functional relaxed the atoms and the lattice itself, and went on downhill wherever a vibration at Γ was unstable, alone or with a strain, whose stiffness was taken from the learned potential. So only distortions with this cell's period were tried. PBEsol then relaxed the cell again from the lowest minimum of at least eight more searches, each four times as long as the first and from another seed. The other functionals relaxed PBEsol's lowest too, and each kept its own lowest. PBEsol had put another form of the rock-salt cell, with 1.3% less volume, within 3 meV per formula unit of its own, so r²SCAN+rVV10 and the LDA then relaxed it too. Since the functionals then had different forms of the rock-salt cell, r²SCAN+rVV10, PBEsol and the LDA each relaxed another functional's form too. That gave no minimum of this phase over 0.5 meV per formula unit below the one that each functional already had, which may be such a form itself. Each functional's values are for the lowest minimum of this phase that it reached, to within 0.5 meV per formula unit, and any force constants that it takes from PBEsol are for PBEsol's own relaxation of that form or of its start. Lower forms may remain. Each other phase has its own search and relaxations, in a cell and on a k-mesh of its own. The wurtzite cell had no test of its vibrations in DFT. The wurtzite's search gave more than one form that PBEsol put within 20 meV per formula unit of its lowest, or within 5 meV for each 1% less volume, so r²SCAN+rVV10 and the LDA relaxed each of them. HSE06's energies are for the r²SCAN+rVV10 structures, as PBEsol's on a fine k-mesh plus the hybrid's change from it on a coarse one. For the rock-salt cell it has the lower of two: on the form that r²SCAN+rVV10 kept, and on that functional's relaxation of the one that PBEsol had chosen.", "definitions": "A formula unit is that of the undoped host, ZnO, with its share of any added or missing atoms. Energies have no zero-point or thermal part, and no surfaces. A cell's framework is the bonds of the cations on Zn's sites, up to 1.3 times each one's mean length. The cell counts as its phase while it keeps most of the ideal framework's bonds, gains few others, and keeps roughly its shape, so it may be tilted, distorted, or rebuilt around a dopant. Coordinations are Hoppe's effective ones. Wurtzite includes its flattened form, in which each atom has five bonds. Other compounds of these elements, which weren't tried, may lie lower.", "known_errors": ["Against measurements, where the first method is judged by marks that were set beforehand.", "Whether (Be,Mg)O films grow as rock salt or as wurtzite, in r²SCAN+rVV10, PBEsol, the LDA and HSE06: it's right in 2, 2, 2 and 2 of 2 (mark 100%). That passes.", "No energy of splitting has a check against measurements.", "In four cases, finer k-meshes moved these energies by up to 1.5 meV per formula unit (6% of that difference), and HSE06's by up to 4 meV (1% of that one).", "A doped cell is one arrangement, and not an average over them. So the arrangement, and the cell's shape, can decide the sign of a change, and of a trend with the share.", "The learned potential slightly favours polar forms. Of the first 135 cells that were searched again from another seed, two ended lower, by 1 and 4 meV per formula unit. "], "doubts": ["Some of these results are doubtful; see the notes after them."], "a_formula_unit_could_split_into": {"wurtzite ZnO": 0.75, "wurtzite BeO": 0.25}, "the wurtzite phase's energy over the rock-salt one's, in meV per formula unit": {"r²SCAN+rVV10": -279.2, "PBEsol": -301.3, "LDA": -318.6, "HSE06": -310.4, "methods_agree_on_the_sign": "yes"}, "its energy over the compounds into which it could split, in meV per formula unit": {"r²SCAN+rVV10": 379.8, "PBEsol": 401.0, "LDA": 415.8, "HSE06": 438.2, "methods_agree_on_the_sign": "yes"}, "changes": {"from": "rock-salt ZnO, stress-free", "the wurtzite phase's energy over the rock-salt one's, in meV per formula unit": {"r²SCAN+rVV10": -130.6, "PBEsol": -74.4, "LDA": -100.0, "HSE06": -41.6, "methods_agree_on_the_sign": "yes"}}, "each_phase_in_r²SCAN+rVV10": {"rock-salt": {"space_group": "P1", "a_b_c_A": [4.164, 4.137, 4.57], "volume_per_formula_unit_A3": 19.67, "mean_bond_A_and_coordination": {"Be": [1.607, 3.4], "Zn": [2.067, 4.9]}, "framework's_bonds": {"ideal": 96, "lost": 16, "new": 0}, "largest_shift_from_an_ideal_site_A": 1.14, "HSE06_gap_eV": 3.03}, "wurtzite": {"space_group": "P1", "a_b_c_A": [3.099, 3.078, 5.001], "volume_per_formula_unit_A3": 20.61, "mean_bond_A_and_coordination": {"Zn": [1.962, 4.0], "Be": [1.685, 4.0]}, "framework's_bonds": {"ideal": 64, "lost": 0, "new": 0}, "largest_shift_from_an_ideal_site_A": 0.36, "HSE06_gap_eV": 3.4}, "wurtzite ZnO": {"space_group": "P6_3mc", "a_b_c_A": [3.227, 3.229, 5.207], "volume_per_formula_unit_A3": 23.5, "mean_bond_A_and_coordination": {"Zn": [1.969, 4.0]}, "framework's_bonds": {"ideal": 16, "lost": 0, "new": 0}, "largest_shift_from_an_ideal_site_A": 0.03, "HSE06_gap_eV": 2.57}, "wurtzite BeO": {"space_group": "P6_3mc", "a_b_c_A": [2.691, 2.691, 4.37], "volume_per_formula_unit_A3": 13.7, "mean_bond_A_and_coordination": {"Be": [1.645, 4.0]}, "framework's_bonds": {"ideal": 16, "lost": 0, "new": 0}, "largest_shift_from_an_ideal_site_A": 0.03, "HSE06_gap_eV": 9.6}}, "notes_on_the_results": {"doubts": ["The rock-salt cell ends in another form in r²SCAN+rVV10 than in PBEsol and the LDA, so their values are for different structures, in which some distances differ by about 1.1 Å or more, even at one volume.", "From one start PBEsol relaxed the rock-salt cell into another structure, 291 meV per formula unit lower.", "From some starts the learned potential relaxed the rock-salt cell into another structure, which it put about 305 meV per formula unit lower, so that cell is probably only metastable.", "The rock-salt cell is at the edge of what counts as that phase, since in PBEsol and the LDA its bonds or its shape have changed by more than the search itself allowed.", "The rock-salt cell is far from the ideal phase, since in r²SCAN+rVV10, PBEsol and the LDA no element of its cations has a mean coordination of over 4.9.", "The functionals end in different forms of the rock-salt cell, whose framework's bonds number 80 in r²SCAN+rVV10, 73 in PBEsol and 73 in the LDA."]}, "run_times": ["a search with the learned potential PET-MAD, 5 runs (8 to 32 atoms): 34 to 249 s each on 16 vCPUs (AMD EPYC).", "a search with the learned potential PET-MAD, 25 runs (32 atoms): 126 to 403 s each on 32 vCPUs (AMD EPYC, Intel Xeon).", "PBEsol relaxation in VASP, 28 runs (32 atoms): 46 to 1,281 s each on 32 vCPUs (AMD EPYC, Intel Xeon).", "PBEsol forces on displaced atoms in VASP, 42 runs (32 atoms): 632 to 1,588 s each on 32 vCPUs (AMD EPYC, Intel Xeon).", "r²SCAN+rVV10 relaxation in VASP, 23 runs (32 atoms): 393 to 2,155 s each on 32 vCPUs (AMD EPYC, Intel Xeon).", "PBEsol permittivity and Born charges by perturbation theory in VASP, 6 runs (32 atoms): 606 to 882 s each on 32 vCPUs (AMD EPYC, Intel Xeon).", "r²SCAN+rVV10 forces on displaced atoms in VASP, 52 runs (32 atoms): 420 to 4,159 s each on 32 vCPUs (AMD EPYC, Intel Xeon).", "r²SCAN+rVV10 forces on a crystal that slides across the grid in VASP, 85 runs (32 atoms): 835 to 2,524 s each on 16 vCPUs (AMD EPYC, Intel Xeon).", "LDA relaxation in VASP, 6 runs (32 atoms): 65 to 1,226 s each on 32 vCPUs (AMD EPYC, Intel Xeon).", "LDA forces on displaced atoms in VASP, 10 runs (32 atoms): 160 to 1,107 s each on 32 vCPUs (AMD EPYC, Intel Xeon).", "r²SCAN+rVV10 relaxation under constant forces in VASP, 8 runs (32 atoms): 678 to 2,037 s each on 32 vCPUs (AMD EPYC, Intel Xeon).", "PBEsol relaxation under constant forces in VASP, 4 runs (32 atoms): 247 to 470 s each on 32 vCPUs (AMD EPYC, Intel Xeon).", "LDA permittivity and Born charges by perturbation theory in VASP, 2 runs (32 atoms): 677 s each on 32 vCPUs (AMD EPYC).", "LDA relaxation under constant forces in VASP, 4 runs (32 atoms): 255 to 336 s each on 32 vCPUs (AMD EPYC).", "r²SCAN+rVV10 levels on a fine mesh in VASP (32 atoms): 252 s on 32 vCPUs (Intel Xeon).", "PBEsol levels on a fine mesh in VASP, 4 runs (32 atoms): 193 to 310 s each on 32 vCPUs (AMD EPYC, Intel Xeon).", "LDA levels on a fine mesh in VASP (32 atoms): 208 s on 32 vCPUs (AMD EPYC).", "HSE06 single point in VASP, 5 runs (8 to 32 atoms): 30 to 1,282 s each on 32 vCPUs (AMD EPYC, Intel Xeon).", "dielectric-dependent hybrid single point in VASP (32 atoms): 1,005 s on 32 vCPUs (AMD EPYC).", "a relaxation with the learned potential PET-MAD (32 atoms): 169 s on 8 vCPUs (Intel Xeon).", "PBEsol relaxation in VASP, 4 runs (8 atoms): 9 to 22 s each on 16 vCPUs (AMD EPYC).", "r²SCAN+rVV10 relaxation in VASP, 2 runs (8 atoms): 57 to 81 s each on 16 vCPUs (Intel Xeon).", "LDA relaxation in VASP, 2 runs (8 atoms): 5 to 22 s each on 16 vCPUs (AMD EPYC, Intel Xeon).", "PBEsol levels on a fine mesh in VASP, 2 runs (8 atoms): 25 to 85 s each on 16 vCPUs (AMD EPYC)."]}